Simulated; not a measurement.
{"formula": "ScHf2Rh3", "space_group": "P4/mmm", "property": "Bader charges", "method": {"name": "r²SCAN, with Bader's analysis of the density", "program": "our DFT code", "known_error": "In our tests on over 100 crystals, our DFT code's and VASP's mean charges of an element differed by 0.01 e in the median, and by about 0.3 e at most, in perchlorates, where our DFT code's match a calculation with all the electrons."}, "notes": ["Sites are numbered by element in the order of the structure's list, and are given only where an element's atoms differ by 0.05 e or more.", "A Bader charge is not an oxidation state: in a salt it's usually smaller, and in an alloy it also counts how the atoms share the space.", "Our own script averages the atoms' charges, and gives any maximum of the density on a bond between two like atoms of a non-metal or metalloid to those atoms.", "Electrons between the atoms, as in an electride, count as an atom's unless the density has a maximum there.", "The values leave out spin–orbit coupling."], "structure": {"cell": {"a": 3.206, "c": 9.969}, "sites": [["Sc", "1a", 0, 0, 0], ["Hf", "2g", 0, 0, 0.3315], ["Rh", "1d", 0.5, 0.5, 0.5], ["Rh", "2h", 0.5, 0.5, 0.1713]], "relaxed_in": "r²SCAN", "starting_structure": "a calculated one from the Alexandria database"}, "values": {"mean_charges_e": {"Sc": 1.58, "Hf": 1.63, "Rh": -1.61}, "charges_of_unlike_sites_e": {"Rh1": -1.58, "Rh2": -1.63}, "mean_basin_volumes_Å3": {"Sc": 10.5, "Hf": 13.1, "Rh": 21.9}}, "ground_state": {"method": "r²SCAN", "program": "our DFT code", "energy_above_hull_meV_per_atom": 36, "magnetic_order": "none"}, "run_times": {"this_property": ["Our DFT code, r²SCAN single point with Bader charges (6 atoms, 864 k-points): 18 s on 4 vCPUs (AMD EPYC)."]}}